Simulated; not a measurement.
{"formula": "Mg3Pd2", "space_group": "R-3", "property": "electric field gradients and quadrupole couplings", "method": {"name": "r²SCAN", "program": "our DFT code", "known_error": "In our tests on 74 crystals, 83 quadrupole couplings of various elements lay typically 10% from the measured ones, and within 25% four times in five, though small ones can be far off."}, "notes": ["The gradients are for atoms at rest. Vzz is the tensor's principal value of largest size. A coupling is the size of eQVzz/h, for the isotope's tabulated quadrupole moment Q (Stone, IAEA, INDC(NDS)-0833, 2021). A site's number counts its element's sites in the structure's order.", "The gradient at Pd is what is left of large parts that cancel. In our repeats of gradients over 0.3 × 10²¹ V/m² that passed our other checks, our DFT code's and VASP's sizes differed by over a quarter at 3 of 36 sites of Pd and 12 of 55 of Pt."], "caution": "Some of these results are doubtful; see the notes after them.", "values": {"sites": {"Mg1": {"Vzz_1e21_V_per_m2": 0.68, "asymmetry": 0.0, "Vzz_axis": "along c", "isotope": "25Mg", "quadrupole_coupling_size_MHz": 3.26, "highest_NQR_line_MHz": 0.979}, "Mg2": {"Vzz_1e21_V_per_m2": 1.57, "asymmetry": 0.0, "Vzz_axis": "along c", "isotope": "25Mg", "quadrupole_coupling_size_MHz": 7.56, "highest_NQR_line_MHz": 2.27}, "Mg3": {"Vzz_1e21_V_per_m2": 1.13, "asymmetry": 0.58, "Vzz_axis": "at 72° to its shortest bond (to Pd)", "isotope": "25Mg", "quadrupole_coupling_size_MHz": 5.44, "highest_NQR_line_MHz": 1.54}, "Pd": {"Vzz_1e21_V_per_m2": -5.63, "asymmetry": 0.47, "isotope": "105Pd", "quadrupole_coupling_size_MHz": 89.8, "highest_NQR_line_MHz": 25.9}}}, "structure": {"cell": {"a": 7.908, "c": 14.913}, "sites": [["Mg", "3a", 0, 0, 0], ["Mg", "6c", 0, 0, 0.2084], ["Mg", "18f", 0.0114, 0.252, 0.4107], ["Pd", "18f", 0.0323, 0.4101, 0.5741]], "relaxed_in": "r²SCAN", "starting_structure": "a calculated one from the Alexandria database"}, "ground_state": {"method": "r²SCAN", "program": "our DFT code", "energy_above_hull_meV_per_atom": 74, "magnetic_order": "none"}, "notes_on_the_results": {"notes": ["At Pd, a coarser mesh of k-points may change the gradient by up to a quarter, or by 0.04 × 10²¹ V/m² where it is small."]}, "run_times": {"this_property": ["Our DFT code, r²SCAN single point with electric field gradients, 2 runs (15 atoms): 11 s (400 k-points) and 20 s (704 k-points) on 16 vCPUs."]}}